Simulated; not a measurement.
{"material": "amorphous SmTaO₄ on GaN", "family": "amorphous insulators on GaN and silicon carbide", "design": {"channel": "GaN", "host": "Ta", "guest": "Sm", "share": 0.5, "nitrogen": 0}, "what": "one cell of amorphous SmTaO₄", "formula": "Sm16Ta16O64", "method": "Quenched from the melt with the learned potential PET-MAD, which also gave the vibrations, and relaxed with its cell in r²SCAN (our DFT code). The gap with vibrations is from one snapshot, so its difference from the gap at rest is noisy. A gap is at Γ. It passes over one filled level for every 20 anions, and up to as many empty ones that are spread over fewer than ten atoms. The optical permittivity is from r²SCAN in VASP.", "check_against_measurements": {"summary": "Barriers for holes were compared with 18 photoemission values from three groups, mostly of simple oxides on GaN. A change of insulator within one group's values was 0.63 eV off, against 1.03 eV for predicting no change, but among the metal oxides alone it was hardly better than predicting no change. Barriers for electrons failed the same check (1.6 eV off, no better than no change), and oxynitrides, the interface's own dipole and the other properties are unchecked.", "properties": {"barrier for holes": {"bar": "missed, with an error in a change of 0.63 eV, where 0.5 was allowed and predicting no change gives 1.03", "least_change_taken_as_resolved": "0.65 eV"}}, "failed": {"barrier for electrons": "an error in a change of 1.63 eV, against a bar of 0.50 and 1.60 for predicting no change"}}, "caveats": ["The learned potential treated Sm as Y. DFT has Sm with its 4f shell in the core, so the edges leave out any 4f levels.", "The hybrid's gaps of these glasses can miss those of real films by about 2 eV either way. Silica's is 9.9 eV against a measured 8.9 (Afanas'ev and Stesmans, 2000), and MgO's barriers on GaN are 2.3 eV for holes and 0.1 for electrons, against a measured 1.2 and 2.8 (Supardan and colleagues, 2019)."], "caution": "Some of these results are doubtful; see the notes after them.", "quench_ps": 13.8, "partly_crystallised": false, "density_g_cm3": 7.162, "optical_permittivity_zz": 3.826, "gap_ev": {"r2scan": 4.155, "hse06": 5.227, "dielectric_dependent_pbe0": 6.1, "dielectric_dependent_pbe0_with_vibrations": 5.973}, "cations": {"Sm": {"anions_around": 6.688, "median_bond_angstrom": 2.384}, "Ta": {"anions_around": 5.812, "median_bond_angstrom": 1.967}}, "largest_force_left_ev_angstrom": 0.042, "structure_from_learned_potential": {"lattice_angstrom": [[11.215, 0.0, 0.0], [0.0, 11.215, 0.0], [0.0, 0.0, 11.215]], "sites_fractional": [["O", 0.1248, 0.9699, 0.5517], ["Ta", 0.5223, 0.729, 0.0981], ["O", 0.5092, 0.6977, 0.7505], ["O", 0.0538, 0.3308, 0.3477], ["Ta", 0.7616, 0.9164, 0.0301], ["Ta", 0.3657, 0.0758, 0.3799], ["O", 0.4803, 0.4228, 0.7346], ["O", 0.195, 0.4006, 0.1304], ["O", 0.9214, 0.2489, 0.8266], ["O", 0.8287, 0.9192, 0.1851], ["Sm", 0.0851, 0.8941, 0.8752], ["O", 0.258, 0.5972, 0.8158], ["Ta", 0.0587, 0.4321, 0.2181], ["O", 0.4703, 0.8278, 0.222], ["Ta", 0.2055, 0.1045, 0.6064], ["Sm", 0.5, 0.819, 0.4384], ["Sm", 0.6855, 0.0501, 0.2685], ["O", 0.3327, 0.6457, 0.1364], ["Sm", 0.8766, 0.4772, 0.973], ["O", 0.5682, 0.2605, 0.5622], ["O", 0.973, 0.8645, 0.4077], ["Sm", 0.1647, 0.8072, 0.442], ["O", 0.2973, 0.0598, 0.2267], ["O", 0.8059, 0.0648, 0.9522], ["O", 0.7557, 0.9536, 0.4407], ["O", 0.2296, 0.1707, 0.4307], ["O", 0.7563, 0.5312, 0.1287], ["O", 0.3882, 0.3664, 0.4981], ["O", 0.5238, 0.5717, 0.9913], ["O", 0.2112, 0.9941, 0.9878], ["Sm", 0.2834, 0.8778, 0.1287], ["O", 0.1418, 0.7689, 0.0162], ["O", 0.3267, 0.9135, 0.4219], ["O", 0.3767, 0.6681, 0.407], ["O", 0.4081, 0.4196, 0.2788], ["O", 0.9269, 0.9626, 0.7712], ["O", 0.4578, 0.2086, 0.3073], ["O", 0.0167, 0.5756, 0.1235], ["Ta", 0.3172, 0.0951, 0.8955], ["Ta", 0.3354, 0.5677, 0.2864], ["Sm", 0.6367, 0.0758, 0.5717], ["Sm", 0.1902, 0.5841, 0.9991], ["O", 0.0568, 0.4809, 0.8878], ["O", 0.8393, 0.4449, 0.3396], ["O", 0.6807, 0.7625, 0.0713], ["Ta", 0.1294, 0.6003, 0.7157], ["O", 0.8601, 0.6751, 0.3074], ["Ta", 0.43, 0.2876, 0.6635], ["Ta", 0.8412, 0.1095, 0.7832], ["O", 0.7224, 0.2133, 0.1385], ["O", 0.5597, 0.8991, 0.6308], ["O", 0.1738, 0.079, 0.7733], ["O", 0.2405, 0.2419, 0.9409], ["O", 0.4437, 0.1873, 0.8011], ["O", 0.2573, 0.2823, 0.6695], ["Ta", 0.5174, 0.8542, 0.7914], ["Sm", 0.9843, 0.7701, 0.1636], ["O", 0.4242, 0.1019, 0.023], ["O", 0.4948, 0.3209, 0.0595], ["O", 0.0314, 0.7262, 0.7745], ["Sm", 0.6021, 0.542, 0.8137], ["O", 0.1508, 0.8097, 0.2506], ["O", 0.9086, 0.8321, 0.9748], ["O", 0.4468, 0.8089, 0.9723], ["O", 0.6751, 0.8706, 0.8595], ["O", 0.6635, 0.7186, 0.3878], ["Sm", 0.178, 0.3633, 0.4922], ["O", 0.618, 0.4901, 0.4371], ["O", 0.6864, 0.3934, 0.9493], ["O", 0.6836, 0.2266, 0.3829], ["O", 0.3802, 0.1035, 0.5751], ["O", 0.1772, 0.5306, 0.334], ["O", 0.3799, 0.9528, 0.8015], ["Ta", 0.5385, 0.3415, 0.4026], ["O", 0.672, 0.1253, 0.7763], ["Sm", 0.8385, 0.7691, 0.7774], ["O", 0.6261, 0.0043, 0.0862], ["Ta", 0.8201, 0.7955, 0.4326], ["O", 0.9322, 0.3471, 0.1363], ["O", 0.5554, 0.5907, 0.2133], ["O", 0.09, 0.449, 0.6498], ["O", 0.6398, 0.39, 0.2493], ["Ta", 0.7154, 0.5621, 0.3053], ["Sm", 0.9539, 0.0649, 0.4727], ["Ta", 0.8079, 0.2894, 0.2602], ["Sm", 0.3365, 0.246, 0.1399], ["O", 0.0656, 0.2001, 0.5843], ["Sm", 0.6095, 0.1712, 0.9696], ["O", 0.8276, 0.1109, 0.6093], ["O", 0.7891, 0.5931, 0.8385], ["O", 0.8807, 0.1487, 0.3128], ["O", 0.5347, 0.0123, 0.399], ["Sm", 0.1043, 0.3078, 0.8], ["O", 0.1792, 0.6698, 0.5772], ["Ta", 0.5986, 0.4494, 0.0859], ["O", 0.8284, 0.7404, 0.5846]]}, "structure_after_r2scan": {"lattice_angstrom": [[11.306, -0.093, 0.029], [-0.093, 11.458, 0.007], [0.029, 0.007, 11.32]], "sites_fractional": [["O", 0.1252, 0.9678, 0.5563], ["Ta", 0.5279, 0.7271, 0.1014], ["O", 0.5068, 0.7028, 0.7509], ["O", 0.055, 0.3325, 0.3429], ["Ta", 0.7635, 0.917, 0.0265], ["Ta", 0.3651, 0.0747, 0.3833], ["O", 0.4659, 0.4181, 0.7432], ["O", 0.19, 0.4003, 0.1243], ["O", 0.9193, 0.2451, 0.8249], ["O", 0.8263, 0.9205, 0.1809], ["Sm", 0.091, 0.8942, 0.8678], ["O", 0.2575, 0.6016, 0.8079], ["Ta", 0.0592, 0.434, 0.2156], ["O", 0.4834, 0.827, 0.2243], ["Ta", 0.2048, 0.1037, 0.6059], ["Sm", 0.504, 0.8199, 0.4444], ["Sm", 0.6826, 0.0503, 0.2644], ["O", 0.3396, 0.6481, 0.1405], ["Sm", 0.8758, 0.481, 0.973], ["O", 0.5689, 0.2687, 0.5667], ["O", 0.9723, 0.8658, 0.3945], ["Sm", 0.1635, 0.8019, 0.4447], ["O", 0.3008, 0.0575, 0.2309], ["O", 0.8108, 0.0618, 0.9488], ["O", 0.7509, 0.9462, 0.4372], ["O", 0.2264, 0.1651, 0.4313], ["O", 0.753, 0.5312, 0.1318], ["O", 0.3904, 0.3655, 0.503], ["O", 0.5231, 0.5717, 0.9965], ["O", 0.2133, 0.997, 0.9892], ["Sm", 0.2929, 0.8788, 0.1284], ["O", 0.1453, 0.77, 0.0146], ["O", 0.3268, 0.9145, 0.4245], ["O", 0.372, 0.6702, 0.4089], ["O", 0.4048, 0.4227, 0.2866], ["O", 0.9291, 0.9652, 0.767], ["O", 0.4533, 0.2116, 0.3161], ["O", 0.0176, 0.5742, 0.1213], ["Ta", 0.3197, 0.0957, 0.8971], ["Ta", 0.3382, 0.5703, 0.2882], ["Sm", 0.6346, 0.0818, 0.5728], ["Sm", 0.1981, 0.587, 0.9976], ["O", 0.0589, 0.4855, 0.8813], ["O", 0.8342, 0.4454, 0.3397], ["O", 0.6839, 0.7628, 0.0693], ["Ta", 0.1243, 0.5937, 0.7174], ["O", 0.858, 0.6737, 0.3045], ["Ta", 0.4279, 0.2865, 0.664], ["Ta", 0.8431, 0.1069, 0.7814], ["O", 0.7199, 0.2173, 0.1394], ["O", 0.5587, 0.9027, 0.6377], ["O", 0.1822, 0.0768, 0.7727], ["O", 0.2442, 0.2378, 0.9422], ["O", 0.4448, 0.1835, 0.7981], ["O", 0.2571, 0.2762, 0.6679], ["Ta", 0.5173, 0.8553, 0.7962], ["Sm", 0.9857, 0.7712, 0.1622], ["O", 0.4245, 0.1036, 0.0247], ["O", 0.4919, 0.3246, 0.0642], ["O", 0.0313, 0.7213, 0.7719], ["Sm", 0.5952, 0.5432, 0.8125], ["O", 0.1571, 0.8047, 0.2502], ["O", 0.9087, 0.8352, 0.97], ["O", 0.453, 0.8036, 0.9761], ["O", 0.6741, 0.8721, 0.8608], ["O", 0.6656, 0.7129, 0.3892], ["Sm", 0.1798, 0.3649, 0.4917], ["O", 0.6162, 0.4892, 0.4373], ["O", 0.6822, 0.3963, 0.9529], ["O", 0.6794, 0.2323, 0.3847], ["O", 0.379, 0.1057, 0.5731], ["O", 0.1778, 0.5332, 0.325], ["O", 0.3826, 0.9507, 0.8117], ["Ta", 0.5374, 0.3426, 0.4049], ["O", 0.6759, 0.1247, 0.7761], ["Sm", 0.8369, 0.77, 0.7723], ["O", 0.6284, 0.0033, 0.0785], ["Ta", 0.8204, 0.7952, 0.4254], ["O", 0.929, 0.3507, 0.1402], ["O", 0.5559, 0.5902, 0.216], ["O", 0.0905, 0.4422, 0.6525], ["O", 0.6359, 0.3907, 0.2502], ["Ta", 0.714, 0.5609, 0.3068], ["Sm", 0.9562, 0.0649, 0.4676], ["Ta", 0.8031, 0.293, 0.2612], ["Sm", 0.3303, 0.2457, 0.144], ["O", 0.0667, 0.1959, 0.5862], ["Sm", 0.6108, 0.1751, 0.9674], ["O", 0.8294, 0.1079, 0.6082], ["O", 0.7867, 0.5938, 0.8364], ["O", 0.8729, 0.1545, 0.3114], ["O", 0.5313, 0.0152, 0.4003], ["Sm", 0.1057, 0.3051, 0.8032], ["O", 0.1703, 0.6547, 0.5741], ["Ta", 0.5962, 0.451, 0.0885], ["O", 0.8374, 0.7424, 0.575]]}, "notes_on_the_results": {"known_limit": "Against 12 measured cases on GaN and SiC, ten of this method's conduction edges were within about 0.8 eV, as often high as low. MgO's was about 3 eV too low, and that of an oxide of Al and Ti 1.5 eV too high. So a change in the barrier for electrons between insulators was no better than predicting none. Where our DFT code holds a lanthanide's 4f shell in the core, it uses pslibrary's PAW files with an added f projector. That projector was set by agreement with VASP, so a repeat in VASP isn't wholly independent. "}, "run_times": ["r²SCAN and HSE06 on the channel's crystal in our DFT code (4 atoms): 11 s on 16 vCPUs (Intel Xeon).", "melt, quench and vibrations of the glass with PET-MAD, 6 runs (96 atoms): 1,898 to 2,671 s each on 4 vCPUs (AMD EPYC, Intel Xeon).", "r²SCAN relaxation of the glass in our DFT code, 6 runs (96 atoms): 141 to 667 s each on 16 vCPUs (AMD EPYC, Intel Xeon).", "levels of the glass in our DFT code, once with HSE06 and twice with dielectric-dependent PBE0, 6 runs (96 atoms): 195 to 432 s each on 16 vCPUs (AMD EPYC, Intel Xeon).", "melt and quench of the insulator on the channel with PET-MAD, 10 runs (279 atoms): 646 to 1,479 s each on 16 vCPUs (AMD EPYC, Intel Xeon).", "r²SCAN relaxation of the stack in our DFT code, 10 runs (369 atoms): 610 to 1,834 s each on 16 vCPUs (AMD EPYC, Intel Xeon)."]}